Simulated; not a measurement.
{"formula": "Ca6PtTe2", "space_group": "P-62m", "property": "orbital make-up of the electronic states", "method": {"name": "r²SCAN+rVV10, with Löwdin's projections of the states", "program": "our DFT code", "known_error": "In our tests on 61 crystals, our DFT code and VASP agreed within 0.05 eV on a centre and 1 point on a share nine times in ten, but another choice of orbitals often changes a share by 10 to 60% of itself, and typically moves a centre by 0.1 eV, or by 0.3 for an early metal's d and 0.7 for a metal's p."}, "notes": ["Our DFT code projects the states on free atoms' orbitals, made orthogonal by Löwdin's method, and our own script averages over energy, so counts and shares are approximate.", "A shell's centre is the mean energy of the middle 80% of its filled states, over all its element's atoms, and its marks are the means around their 10% and 90% points. Its count includes its share of the bonds, so a formally empty shell has one too.", "Energies are from the Fermi level, and states are counted down to −12 eV, or −17 for Te 5s and Te 5p. A shell may have gaps between its marks, so its centre is a mean and needn't be a level. Weight in a distant band can pull a mark far out, and the centre too.", "Densities of states are of both spins, and are converged to about 5%, except beside narrow peaks and in dips. Those at the Fermi level are averaged over about 0.1 eV, so beside a steep edge they take in its tail.", "The rest of the states lies in shells that aren't named, such as most elements' outer s, or in no orbital, as between the atoms. Most metals' empty p shells aren't projected on, so their neighbours' counts and shares take in part of that weight.", "The empty d shell of Ca is projected on for the shares, and not for the counts.", "The d shell of Ca is wide enough to take in part of the neighbours' states, so its weight at the Fermi level can be too high.", "These states are calculated without spin–orbit coupling, which would split Pt 5d and Te 5p."], "caution": "The crystal's structure or ground state is in some doubt; see the notes after the results.", "values": {"filled_shells": {"Pt 5d": {"electrons_per_atom": 9.4, "centre_eV": -3.09, "lower_mark_eV": -3.3, "upper_mark_eV": -3.0}, "Te 5s": {"electrons_per_atom": 1.9, "centre_eV": -12.46, "lower_mark_eV": -12.6, "upper_mark_eV": -11.0}, "Te 5p": {"electrons_per_atom": 5.3, "centre_eV": -4.15, "lower_mark_eV": -5.0, "upper_mark_eV": -2.9}}, "states_at_the_fermi_level_per_eV_per_atom": 0.41, "mean_states_per_eV_per_atom_in_ranges_from_the_fermi_level": {"−1.5 to 0 eV": 0.44, "−0.3 to 0 eV": 0.37, "0 to 0.3 eV": 0.35, "0 to 1.5 eV": 0.83}, "shares_at_the_fermi_level_percent": {"Ca 3d": 67, "Te 5p": 3, "Pt 5d": 3, "Te 5s": 1, "the rest": 27}, "states_at_the_fermi_level_per_eV_per_atom_of_its_element": {"Ca 3d": 0.41, "Pt 5d": 0.094, "Te 5s": 0.009, "Te 5p": 0.059}}, "structure": {"cell": {"a": 8.343, "c": 4.422}, "sites": [["Ca", "3f", 0.3873, 0, 0], ["Ca", "3g", 0.7605, 0, 0.5], ["Pt", "1a", 0, 0, 0], ["Te", "2d", "1/3", "2/3", 0.5]], "relaxed_in": "r²SCAN+rVV10", "starting_structure": "a calculated one from the Alexandria database"}, "ground_state": {"method": "r²SCAN+rVV10", "program": "our DFT code", "energy_above_hull_meV_per_atom": 104, "magnetic_order": "antiferromagnetic"}, "notes_on_the_results": {"notes": ["Within 1.5 eV of the Fermi level the density of states, per eV and atom and averaged over about 0.1 eV, is highest (1.26) at +1.30 eV. Within 1.5 eV of the Fermi level it is lowest (0.073) at the lower end of that range.", "The remaining notes are on the crystal's structure and ground state.", "Only some starts reach its moments, and DFT often gives such a metal moments that the real one lacks, so this one's may not be real.", "In its magnetic order, a distortion shifts atoms by up to 0.03 Å, which is averaged out in the structure that is given."]}, "run_times": {"this_property": ["Our DFT code, r²SCAN+rVV10 single point with density of states, 2 runs (18 atoms, 120 k-points, 600-point k-mesh for the density of states, spin-polarised): 3.9 to 6.8 min each on 16 vCPUs (Intel Xeon).", "Of these, the runs added for the analysis of the shells (methods run: r²SCAN+rVV10) used 63 vCPU-minutes.", "Of these, the runs added for the analysis of the Fermi level (methods run: r²SCAN+rVV10) used 1.8 vCPU-hours.", "A calculation may also rest on runs that weren't added for it."]}}